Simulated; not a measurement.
{"formula": "K3HoY2Se6", "space_group": "C2/m", "property": "effective masses", "method": {"name": "r²SCAN+rVV10 without spin–orbit coupling or phonons, as the bare bands' conductivity masses, averaged over each edge's carriers at 300 K", "program": "Our DFT code and BoltzTraP2 26.3.1", "known_error": "We have no test with 4f electrons in the core, and in our tests against HSE06 with spin–orbit coupling, r²SCAN's mean masses were 8% off for the electrons of 12 semiconductors and 13% off for the holes of nine, which were mostly too light."}, "notes": ["A carrier's mass is the harmonic mean over directions.", "The distance to the next band is the least at one k-point, among the states within 0.1 eV of the edge.", "Real 4f levels, which are left out, can lie within the gap, and then take the place of a band edge.", "Spin–orbit coupling splits a degenerate valence top, and can make the holes' density-of-states mass lighter.", "Coordinates of k are in the reciprocal axes of the conventional cell.", "The remaining notes are on the crystal's structure and ground state.", "Ho is calculated as trivalent, with its 4f electrons held in the core, so their moment and levels are left out. Its PAW file is pslibrary's, regenerated with an added f projector that was set by agreement with VASP.", "The gap in r²SCAN+rVV10 is usually too narrow, but the 4f levels that are left out, above all Pr's and Tb's, can really lie inside a wide gap, and make the real one narrower still."], "structure": {"cell": {"a": 7.218, "b": 12.503, "c": 7.927, "beta": 107.67}, "sites": [["K", "2a", 0, 0, 0], ["K", "4g", 0, 0.333, 0], ["Ho", "2d", 0, 0.5, 0.5], ["Y", "4h", 0, 0.1666, 0.5], ["Se", "4i", 0.2377, 0, 0.7077], ["Se", "8j", 0.235, 0.3342, 0.7075]], "relaxed_in": "r²SCAN+rVV10", "starting_structure": "a calculated one from the Alexandria database"}, "values": {"electron_mass_mₑ": 0.53, "electron_masses_by_direction_mₑ": {"along a": 0.47, "along b": 0.47, "normal to the ab plane": 0.73}, "electron_density_of_states_mass_mₑ": 1.4, "effective_density_of_conduction_states_at_300_K_per_cm3": 4.1e+19, "conduction_bottom_at": "zone-boundary point k = (0.5, 0.5, −0.5)", "distance_to_the_next_conduction_band_eV": 0.37, "hole_mass_mₑ": 0.71, "hole_masses_by_direction_mₑ": {"along a": 0.51, "along b": 0.51, "normal to the ab plane": 3.0}, "hole_density_of_states_mass_mₑ": 1.4, "effective_density_of_valence_states_at_300_K_per_cm3": 4.1e+19, "valence_top_at": "Γ", "distance_to_the_next_valence_band_eV": 0.0}, "ground_state": {"method": "r²SCAN+rVV10", "program": "our DFT code", "energy_above_hull_meV_per_atom": 0, "magnetic_order_without_4f_moments": "none"}, "notes_on_the_results": {"notes": ["Two bands meet at the valence top, to within 5 meV."]}, "run_times": {"this_property": ["Our DFT code, r²SCAN+rVV10 single point with band energies, 6 runs (12 atoms, 30 k-points): from 11 s (bands at 53 k-points) to 39 s (bands at 320 k-points) on 16 vCPUs (Intel Xeon), summing to 3.0 min.", "BoltzTraP2, band interpolation and Boltzmann transport (12 atoms, 6 bands, 774 irreducible k-points): 26 s on 4 vCPUs (AMD EPYC).", "Together these used 49 vCPU-minutes."]}}